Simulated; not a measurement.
{"formula": "K8SnP4", "space_group": "Fd-3m", "property": "Mössbauer parameters", "of": {"nucleus": "119Sn"}, "method": {"name": "r²SCAN+rVV10", "program": "dft", "known_error": "In our tests its isomer shifts missed 27 measured ones by 0.12 mm/s on average, and its splittings were typically a quarter off, and too large for tin(II)."}, "notes": ["The parameters are for atoms at rest. Velocities are for the γ ray of 23.87 keV.", "The isomer shift is against CaSnO₃ or SnO₂, from the density at the nucleus by a straight line that is fitted to the measured shifts of 27 sites. How well it ranks similar crystals hasn't been tested.", "The values leave out spin–orbit coupling."], "caution": "The crystal's structure or ground state is in some doubt; see the notes after the results.", "values": {"sites": {"Sn": {"isomer_shift_mm_per_s": 1.67, "quadrupole_splitting_mm_per_s": 0}}}, "structure": {"origin_choice": 2, "cell": {"a": 15.038}, "sites": [["K", "16c", 0, 0, 0], ["K", "48f", 0.3998, 0.125, 0.125], ["Sn", "8a", 0.125, 0.125, 0.125], ["P", "32e", 0.2252, 0.2252, 0.2252]], "relaxed_in": "r²SCAN+rVV10", "starting_structure": "a guess, made by putting other elements into another crystal's structure, and relaxing or resizing it with learned potentials"}, "ground_state": {"method": "r²SCAN+rVV10", "program": "dft", "energy_above_hull_meV_per_atom": 0, "magnetic_order": "none"}, "notes_on_the_results": {"notes": ["By Löwdin's projections, Sn's valence shell holds 1.29 s and 2.44 p electrons. These counts move charge from anions to cations, so they compare only between sites with like neighbours, and to about 0.03 electron. In a few test crystals an s electron was worth about +3.6 mm/s of shift, and a p electron −0.4.", "The remaining notes are on the crystal's structure and ground state.", "In r²SCAN+rVV10, a gap as narrow as this crystal's is often half the real one, or less."]}, "run_times": {"this_property": ["r²SCAN+rVV10 single point with electric field gradients (26 atoms, 4×4×4 k-mesh): 16 s on 16 vCPUs (Intel Xeon).", "r²SCAN+rVV10 single point (26 atoms, 4×4×4 k-mesh): 11 s on 16 vCPUs (AMD EPYC).", "Together these used 7.2 vCPU-minutes."]}}